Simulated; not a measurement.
{"formula": "La2Ni3OsSi4", "space_group": "P-4m2", "property": "plasma frequency and Fermi velocity", "method": {"name": "r²SCAN", "program": "The DFT code and BoltzTraP2 26.3.1", "known_error": "In our tests on 28 metals, its plasma frequencies missed the measured ones by 13% in the median and were mostly too high, most of all in the magnets Fe and FeSn, at 1.7 and 2.6 times the measured."}, "notes": ["BoltzTraP2 interpolated the bands from 765 irreducible k-points. The sums over the Fermi surface are at 300 K, without spin–orbit coupling. The plasma frequency is Drude's, unscreened. All electrons are taken to have one mean free path λ, which isn't calculated. Correlations that make electrons heavier are left out."], "structure": {"cell": {"a": 4.066, "c": 9.924}, "sites": [["La", "2g", 0, 0.5, 0.2606], ["Ni", "1a", 0, 0, 0], ["Ni", "2g", 0, 0.5, 0.6198], ["Os", "1b", 0.5, 0.5, 0], ["Si", "1c", 0.5, 0.5, 0.5], ["Si", "1d", 0, 0, 0.5], ["Si", "2g", 0, 0.5, 0.8725]], "relaxed_in": "r²SCAN", "starting_structure": "a calculated one from the Alexandria database"}, "values": {"plasma_frequency_eV": 3.57, "rms_fermi_velocity_1e5_m_per_s": 4.65, "resistivity_times_mean_free_path_1e-16_ohm_m2": 18.5, "lowest_plasma_frequency_eV": 1.57, "highest_plasma_frequency_eV": 4.23, "resistivity_times_mean_free_path_along_best_axis_1e-16_ohm_m2": 13.2, "resistivity_times_mean_free_path_along_worst_axis_1e-16_ohm_m2": 92.6}, "ground_state": {"method": "r²SCAN", "program": "dft", "energy_above_hull_meV_per_atom": 0, "magnetic_order": "none"}, "notes_on_the_results": {"notes": ["The plasma frequency is 4.23 eV in the ab plane and 1.57 along c, with a root mean square of 3.57. On their own k-mesh, these sums have 0.37 states per eV and atom at the Fermi level.", "The resistivity times λ is 13.2 × 10⁻¹⁶ Ω m² in the ab plane and 92.6 along c, with a harmonic mean of 18.5."]}, "run_times": {"this_property": ["r²SCAN single point with band energies (10 atoms, 256 k-points, bands at 56 k-points): 36 s on 4 vCPUs (Intel Xeon).", "r²SCAN single point with band energies, 6 runs (10 atoms, 256 k-points): from 15 s (bands at 135 k-points) to 37 s (bands at 320 k-points) on 16 vCPUs, summing to 2.3 min.", "BoltzTraP2, band interpolation and Boltzmann transport, 4 runs (10 atoms, 6 bands): from 3 s (315 irreducible k-points) to 7 s (765 irreducible k-points) on 4 vCPUs (AMD EPYC), summing to 18 s.", "Together these used 40 vCPU-minutes."]}}